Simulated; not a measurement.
{"formula": "WNi6Pd", "space_group": "P4/mmm", "property": "magnetic moments under pressure", "method": {"name": "r²SCAN, from cells of slightly less and more volume with the shape and atoms relaxed, at 0 K", "program": "dft", "known_error": "In our tests of r²SCAN on three strongly magnetic metals, the net moment's fall with pressure was within 12% of the measured one in two of them, but three times too small in YFe₂, and in 29 crystals whose d ln m/d ln V was 1 or more, another meta-GGA found no magnetic order in half, and typically differed by a factor of two in the rest."}, "notes": ["The values leave out spin–orbit coupling."], "caution": "The crystal's structure or ground state is in some doubt; see the notes after the results.", "values": {"log_moment_slope_with_log_volume": 4.74, "hydrostatic_bulk_modulus_GPa": 228}, "structure": {"cell": {"a": 3.599, "c": 7.189}, "sites": [["W", "1a", 0, 0, 0], ["Ni", "1c", 0.5, 0.5, 0], ["Ni", "1d", 0.5, 0.5, 0.5], ["Ni", "4i", 0, 0.5, 0.2407], ["Pd", "1b", 0, 0, 0.5]], "relaxed_in": "r²SCAN", "starting_structure": "a calculated one from the Alexandria database"}, "ground_state": {"method": "r²SCAN", "program": "dft", "energy_above_hull_meV_per_atom": 45, "magnetic_order": "antiferromagnetic"}, "notes_on_the_results": {"notes": ["With 2% less and more volume (steps of 0.02 in ln V), and the shape and atoms relaxed, in the same magnetic order, the pressure changes by +4.78 and −4.32 GPa, which is a bulk modulus of 228 GPa. Each 1% of volume changes a by 0.32% and c by 0.35%.", "The integral of the spin density's size, which is 0.11 μB per atom, changes by −10.25% when squeezed and by +8.72% when stretched, so d ln m/d ln V is 4.74.", "The remaining notes are on the crystal's structure and ground state.", "Only some starts reach its moments, and DFT often gives such a metal moments that the real one lacks, so this one's may not be real."]}, "run_times": {"this_property": ["r²SCAN relaxation in a fixed cell, 6 runs (16 atoms, 504 k-points, spin-polarised): from 41 s (1 step) to 67 s (3 steps) on 16 vCPUs, summing to 5.8 min."]}}